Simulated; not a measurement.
{"formula": "GdRhAsO", "space_group": "P4/nmm", "property": "magnetic ground state among collinear orders", "method": {"name": "r²SCAN", "program": "dft", "known_error": "On compounds whose moments are Gd's in our tests, it told rightly whether a magnet has a net moment or is an antiferromagnet in 74 of 88, and gave a net moment to 14 of the 68 antiferromagnets. Its competing phases and elements may have used any of our builds. Put on one zero, their energies agreed within 0.13 meV per atom in nine of ten, but about one magnetic run in fifty ended in another state."}, "notes": ["The moments are spins alone, and a site's is that within a sphere whose radius is about 0.4 of its atom's shortest bond.", "r²SCAN can choose the wrong magnetic order in a metal."], "caution": "Some of these results are doubtful; see the notes after them.", "values": {"magnetic_order": "antiferromagnetic", "kind_of_order_is_decided_in_this_method": true, "net_moment_μB_per_formula_unit": 0.0, "site_moments_μB": {"Gd": [6.85, -6.85]}, "list_of_orders": [{"order": "the ground state's order (spins opposed in half of the Gd–Gd pairs at 3.60 Å, all at 4.02 Å and half at 6.69 Å)", "energy_meV_per_magnetic_atom": -6.5}, {"order": "spins opposed in all of the Gd–Gd pairs at 3.60 Å, none at 4.02 Å and all at 6.69 Å", "energy_meV_per_magnetic_atom": -5.5}, {"order": "spins opposed in all of the Gd–Gd pairs at 3.60 Å, none at 4.02 Å and none at 6.69 Å", "energy_meV_per_magnetic_atom": -5.0}, {"order": "spins opposed in half of the Gd–Gd pairs at 3.60 Å, half at 4.02 Å and half at 6.69 Å", "energy_meV_per_magnetic_atom": -4.5}, {"order": "parallel spins", "energy_meV_per_magnetic_atom": 0}]}, "structure": {"origin_choice": 2, "cell": {"a": 4.015, "c": 8.261}, "sites": [["Gd", "2c", 0.25, 0.25, 0.3665], ["Rh", "2a", 0.75, 0.25, 0], ["As", "2c", 0.25, 0.25, 0.8333], ["O", "2b", 0.75, 0.25, 0.5]], "relaxed_in": "r²SCAN", "starting_structure": "a calculated one from the Open Quantum Materials Database"}, "ground_state": {"method": "r²SCAN", "program": "dft", "energy_above_hull_meV_per_atom": 0}, "notes_on_the_results": {"notes": ["By their coarse meshes of k-points, the list's energies can be several meV off.", "Spins are opposed in half of the Gd–Gd pairs at 3.60 Å and in all at 4.02 Å. The spins form alternating (110) layers, 2.8 Å apart.", "This is the lowest state found from six collinear starts. The list's distances and energies, per Gd, are from rougher runs with fewer k-points, on the structure relaxed from parallel spins. With the full k-points, and relaxed only where that promised a gain, this state lies 6.0 meV per Gd below parallel spins. Relaxing this order promised next to no gain, so its structure is the one to which the parallel start relaxed. The list leaves out further states, from −0.4 up."]}}